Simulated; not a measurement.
{"formula": "Co3Al2Si3O12", "space_group": "Ia-3d", "property": "relaxed structure and ground state", "method": {"name": "RPBE", "program": "dft", "in_general": "The crystal is relaxed with density functional theory in a plane-wave PAW code, using RPBE, a GGA functional, with spin. DFT starts from a learned potential's guess (PET-MAD or PET-OMat) where that lies near the starting structure, and from the starting structure too where the guess goes far. A few collinear magnetic orders are tried wherever a moment survives, and the relaxation keeps the starting symmetry unless such an order lowers it. All this is at 0 K, for perfectly ordered crystals, without zero-point energy, spin–orbit coupling, a Hubbard U or long-range dispersion forces."}, "structure": {"cell": {"a": 11.673}, "sites": [["Co", "24c", 0.125, 0, 0.25], ["Al", "16a", 0, 0, 0], ["Si", "24d", 0.375, 0, 0.25], ["O", "96h", 0.0337, 0.0501, 0.653]], "relaxed_in": "RPBE", "starting_structure": "a measured one from the Crystallography Open Database", "before_relaxation": {"space_group": "Ia-3d", "cell": {"a": 11.46}, "sites": [["Co", "24c", 0.125, 0, 0.25], ["Al", "16a", 0, 0, 0], ["Si", "24d", 0.375, 0, 0.25], ["O", "96h", 0.0336, 0.0512, 0.6529]]}}, "values": {"volume_Å3_per_atom": 9.94, "density_g_per_cm3": 4.23, "formation_energy_eV_per_atom": -1.973, "band_gap_eV": 1.19, "least_direct_gap_eV": 1.19, "magnetic_order": "antiferromagnetic", "net_spin_moment_μB_per_formula_unit": 0.0, "largest_atomic_spin_moment_μB": 2.58}, "measured": ["Measured at an unlisted temperature: a = 11.460 Å (Ross et al., American Mineralogist 81, 61, 1996; COD 9001715). The relaxed volume is 5.7% larger. In the measured cell, the relaxed fractional coordinates put every atom within 0.02 Å of its measured place."], "notes_on_the_results": {"notes": ["Relaxed Co₃Al₂Si₃O₁₂: space group Ia-3d, 80 atoms in the primitive cell, 9.94 Å³ per atom, 4.23 g/cm³", "Neighbours: Co has 8 O (4 at 2.25 and 4 at 2.39 Å). Al has 6 O at 1.92 Å [AlO₆ octahedron]. Si has 4 O at 1.66 Å [SiO₄ tetrahedron, angles 100 to 114°]. O has 1 Si at 1.66 Å, 1 Al at 1.92 Å (Si–O–Al 131°) and 2 Co at 2.25 and 2.39 Å. The shortest Co–Si distance is 2.92 Å, Co–Al 3.26 Å, Al–Si 3.26 Å, Co–Co 3.57 Å and Si–Si 3.57 Å.", "Formation energy: −1.973 eV per atom, from ferromagnetic hcp Co (space group P6_3/mmc), fcc Al (space group Fm-3m), Si (space group Fd-3m) and O₂ molecules.", "Magnetism: antiferromagnetic, with no net moment. Spins are parallel out to 3.57 Å, and opposed in all of the Co–Co pairs at 5.46 Å and in all at 5.84 Å. The moments within atomic spheres, whose radii are about 0.4 of each atom's shortest bond and so grow with it, are Co ±2.58, O ±0.06 μB.", "This is the lowest state found from 22 collinear starts. On the structure relaxed from parallel spins, rougher runs with fewer k-points give the states these energies in meV per Co, by the share of Co–Co pairs that are opposed: this order (none at 3.57 Å, all at 5.46 Å and half at 6.53 Å), −3.8; half at 3.57 Å, half at 5.46 Å and all at 6.53 Å, −0.4; 1/3 at 3.57 Å, 2/3 at 5.46 Å and half at 6.53 Å, −0.4; 1/4 at 3.57 Å, half at 5.46 Å and half at 6.53 Å, −0.3; parallel, 0. With the full k-points, and relaxed only where that promised a gain, this state lies 3.8 meV per Co below parallel spins. Relaxing this order promised next to no gain, so its structure is the one to which the parallel start relaxed. The list leaves out further states, from +0.6 up.", "Band gap (RPBE): 1.19 eV, direct, at H."]}, "run_times": {"this_calculation": ["The learned potential PET-OMat, first guess at the structure, which DFT may not use (80 atoms): 12 s on 4 vCPUs (Intel Xeon).", "RPBE single point, 10 runs (spin-polarised): from 10 s (80 atoms, 3×3×3 k-mesh) to 62 s (80 atoms, 2×2×2 k-mesh, light settings) on 16 vCPUs, summing to 4.3 min.", "RPBE single point, 15 runs (80 atoms, 2×2×2 k-mesh, light settings): from 20 s to 51 s (spin-polarised) on 4 vCPUs, summing to 10 min.", "RPBE relaxation (80 atoms, 3×3×3 k-mesh, spin-polarised, 6 steps): 36 s on 16 vCPUs (AMD EPYC).", "RPBE single point with band energies, 2 runs (80 atoms, 4×4×4 k-mesh, spin-polarised): 36 s (bands at 2 k-points) and 2.3 min (bands at 8 k-points) on 16 vCPUs (AMD EPYC).", "Together these used 2.8 vCPU-hours."]}}